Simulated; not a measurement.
{"formula": "Ti3Ni4P4", "space_group": "Pm", "property": "surface energy and work function", "of": {"face": "(0 0 1)", "terminations": ["P, with Ni at 0.43 Å, Ni at 1.24 Å, P at 1.64 Å and Ti at 2.01 Å beneath it as cut", "Ti, with P at 0.35 Å, Ni at 0.82 Å, Ni at 1.62 Å, P at 2.09 Å, Ti at 2.45 Å and Ti at 3.47 Å beneath it as cut"]}, "method": {"name": "r²SCAN on a slab", "program": "dft", "known_error": "In our r²SCAN tests, work functions were 0.2 eV too low on average and up to 0.7 (37 faces of 16 crystals), and five elements' mean surface energies within 21% of measurement; compounds' are untested."}, "notes": ["The slab has no spin, so any moment that Ni would take up at the face is left out.", "The surface stress is rough: in our test on one face of a metal, it went from 0.8 to 1.9 N/m with the mesh and the thickness.", "The cut breaks 14.1 Ti–Ni (2.65 to 2.66 Å), 9.4 Ni–P (2.22 to 2.24 Å) and 9.4 Ti–P (2.59 Å) bonds per nm², for the two new faces together.", "The slab's two sides differ, so its energy and stress are their means, and any pair of numbers is in the order of the terminations.", "The slab is bare and stoichiometric. A learned potential (PET-OMat) chose its cut and starting positions, from which r²SCAN relaxed it, with its middle held. A reconstruction may have been missed, and no other thickness was tried."], "structure": {"cell": {"a": 5.988, "b": 3.542, "c": 6.785, "beta": 90.17}, "sites": [["Ti", "1a", 0, 0, 0], ["Ti", "1a", 0.4955, 0, 0.85], ["Ti", "1b", 0.5505, 0.5, 0.4887], ["Ni", "1a", 0.3922, 0, 0.2319], ["Ni", "1a", 0.8859, 0, 0.6092], ["Ni", "1b", 0.1685, 0.5, 0.7271], ["Ni", "1b", 0.6647, 0.5, 0.1121], ["P", "1a", 0.2579, 0, 0.5403], ["P", "1a", 0.7781, 0, 0.2955], ["P", "1b", 0.2845, 0.5, 0.0544], ["P", "1b", 0.7908, 0.5, 0.7966]], "relaxed_in": "r²SCAN", "starting_structure": "a calculated one from the Open Quantum Materials Database", "slab": {"atoms": 22, "thickness_A": 13.6, "surface_cell": {"a": 3.54, "b": 5.99, "gamma": 90.0}}}, "values": {"mean_surface_energy_J_per_m2": 1.93, "work_function_eV": [5.28, 3.7], "mean_tensile_surface_stress_averaged_over_directions_N_per_m": 1.0, "outer_atoms_move_out_from_slab_middle_A": [{"P": -0.01}, {"Ti": -0.06}]}, "ground_state": {"method": "r²SCAN", "program": "dft", "energy_above_hull_meV_per_atom": 0, "magnetic_order": "none"}, "notes_on_the_results": {"notes": ["Another cut of this face gives 1.92 J/m², as the mean of its two sides."]}, "run_times": {"this_property": ["The learned potential PET-OMat, first guess at the structure, which DFT may not use (11 atoms): 11 s on 4 vCPUs (Intel Xeon).", "The learned potential PET-OMat, screening and relaxations of candidate slabs, 3 runs (at most 112 atoms): from 61 s (1 face) to 6.3 min (14 faces) on 16 vCPUs (AMD EPYC), summing to 8.6 min.", "r²SCAN relaxation in a fixed cell, 6 runs (cell with vacuum, 5 steps): from 33 s (22 atoms, 66 k-points) to 1.9 min (33 atoms, 44 k-points) on 16 vCPUs, summing to 7.1 min.", "r²SCAN single point, 12 runs: from 16 s (11 atoms, 1,408 k-points) to 4.3 min (66 atoms, 48 k-points, cell with vacuum) on 16 vCPUs, summing to 18 min.", "Together these used 8.9 vCPU-hours.", "These runs were for 6 cuts of its faces together."]}}